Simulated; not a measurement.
{"formula": "SrNi2GeP", "space_group": "I4mm", "property": "relaxed structure and formation energy", "method": {"name": "r²SCAN", "program": "dft", "known_error": "On compounds other than oxides and halides in our tests, it missed measured formation enthalpies by 0.06 eV per atom and volumes by 1.6% on average. Its competing phases and elements may have used one too. Put on one zero, their energies agreed within 0.13 meV per atom in nine of ten, but about one magnetic run in fifty ended in another state."}, "notes": ["A learned potential took the relaxation's first steps, and DFT finished it. No distortion of lower symmetry was looked for, except any that an order of spins or orbitals brings, so the crystal may be unstable against one.", "The hull is built from a list of measured and predicted phases of these elements, in the same method. Most of those were relaxed by a learned potential and then loosely by DFT, which in a few left the potential's cell as it was.", "In our tests the cohesive energies of 22 transition metals missed by 0.4 eV per atom on average, and a compound carries its elements' errors in proportion.", "The states at the Fermi level are averaged over about 0.1 eV.", "Our list of phases has no other structure of this formula, so none was compared."], "structure": {"cell": {"a": 4.036, "c": 10.392}, "sites": [["Sr", "2a", 0, 0, 0], ["Ni", "4b", 0, 0.5, 0.2404], ["Ge", "2a", 0, 0, 0.3563], ["P", "2a", 0, 0, 0.6445]], "relaxed_in": "r²SCAN", "before_relaxation": {"source": "a calculated one from the Open Quantum Materials Database", "space_group": "I4mm", "cell": {"a": 4.091, "c": 10.121}, "sites": [["Sr", "2a", 0, 0, 0], ["Ni", "4b", 0, 0.5, 0.2412], ["Ge", "2a", 0, 0, 0.3627], ["P", "2a", 0, 0, 0.6409]]}}, "values": {"formation_energy_eV_per_atom": -0.697, "energy_above_hull_meV_per_atom": 24, "cohesive_energy_eV_per_atom": 4.37, "band_gap_eV": 0.0, "states_at_fermi_level_per_eV_per_atom": 0.58, "unenhanced_sommerfeld_coefficient_mJ_per_K2_per_mol_of_atoms": 1.36, "density_g_per_cm3": 6.05, "volume_Å3_per_atom": 16.93, "magnetic_order": "none", "dimensions_of_bonding": 3, "is_polar": true, "nearest_neighbours_Å": {"Ni–P": 2.25, "Ni–Ge": 2.35, "Sr–Ni": 3.21}, "neighbours": {"Sr": "8 Ni (4 at 3.21 and 4 at 3.37 Å), 4 Ge at 3.22 Å and 4 P at 3.23 Å [1 more P at 3.69 Å]", "Ni": "2 P at 2.25 Å, 2 Ge at 2.35 Å, 4 Ni at 2.85 Å and 4 Sr (2 at 3.21 and 2 at 3.37 Å)", "Ge": "4 Ni at 2.35 Å, 1 P at 3.00 Å and 4 Sr at 3.22 Å [1 more Sr at 3.70 Å]", "P": "4 Ni at 2.25 Å, 1 Ge at 3.00 Å and 4 Sr at 3.23 Å"}, "lowest_mixture_of_other_formulas": [{"formula": "SrNi5GeP2", "space_group": "Cmcm", "share_of_atoms": 0.562, "formation_energy_eV_per_atom": -0.672, "structure_is_from": "our own calculations"}, {"formula": "SrNiGe2", "space_group": "Cmcm", "share_of_atoms": 0.25, "formation_energy_eV_per_atom": -0.547, "structure_is_from": "the Materials Project"}, {"formula": "Sr4GeP4", "space_group": "P-43n", "share_of_atoms": 0.113, "formation_energy_eV_per_atom": -1.154, "structure_is_from": "the Materials Project"}, {"formula": "SrNiP", "space_group": "Cmce", "share_of_atoms": 0.075, "formation_energy_eV_per_atom": -1.005, "structure_is_by_analogy": true}], "energy_above_that_mixture_meV_per_atom": 24}, "notes_on_the_results": {"notes": ["Through its 4 P, Sr shares edges with 4 Sr, and corners with 4 Sr (Sr–P–Sr 124°). That count leaves out Ni and Ge.", "The formation energy is relative to fcc Sr (ferromagnetic in r²SCAN, unlike the real metal; the moments lower that metal by about 8 meV per Sr atom), ferromagnetic fcc Ni, diamond Ge and black P (measured enthalpies usually start from red P or else from white P, which lies higher).", "No lower state came from starting with parallel or opposed spins."]}, "run_times": {"relaxation_and_ground_state": ["The learned potential PET-OMat, first guess at the structure, which DFT may not use (5 atoms): 10 s on 4 vCPUs (AMD EPYC).", "r²SCAN single point, 12 runs: from 5 s (5 atoms, 400 k-points, light settings) to 20 s (10 atoms, 200 k-points, spin-polarised, light settings) on 4 vCPUs (AMD EPYC), summing to 2.3 min.", "r²SCAN relaxation (5 atoms, 512 k-points, 6 steps): 19 s on 4 vCPUs (AMD EPYC).", "r²SCAN single point with band energies (5 atoms, 512 k-points, bands at 284 k-points): 24 s on 4 vCPUs (AMD EPYC).", "Together these used 13 vCPU-minutes."]}}